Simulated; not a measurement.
{"formula": "Sr2CaNpN4", "space_group": "Fmm2", "property": "electric field gradients and quadrupole couplings", "method": {"name": "r²SCAN", "program": "dft", "known_error": "In our tests on 74 crystals, none a known magnet or with a U, 83 quadrupole couplings lay typically 10% from the measured ones, but small ones can be far off, and in four salts with nearly degenerate d orbitals Fe's Mössbauer splittings were mostly 1.6 to 3 times too large."}, "notes": ["The gradients are for atoms at rest. Vzz is the tensor's principal value of largest size. A coupling is the size of eQVzz/h, for the isotope's tabulated quadrupole moment Q (Stone, IAEA, INDC(NDS)-0833, 2021). A site's number counts its element's sites in the structure's order.", "Spin–orbit coupling is left out, which can move the gradients at and beside Np. In our tests it moved some heavy elements' by next to nothing, and Bi's in Bi₂Se₃ by over half.", "The gradients are those of the magnetic state, whose order, uneven filling of the orbitals or slight distortion can give a site a gradient or an asymmetry that the structure's symmetry forbids. Where it makes a site's atoms differ, the largest is given. An NQR line leaves out the hyperfine field of that order, which would split it.", "The remaining notes are on the crystal's structure and ground state.", "A partly filled 5f shell has several states in r²SCAN, and a calculation can end in one that is up to 0.1 eV per atom above the lowest, with another gap and another ranking of the magnetic orders.", "The ground state's moments on neptunium are the spins alone, without the orbital moments that spin–orbit coupling brings. The real moments on neptunium, and their order, may be quite different, or they may vanish.", "r²SCAN puts the filled 5f levels of neptunium too high and the empty ones too low, so the real gap may be much wider than r²SCAN's.", "With spin–orbit coupling a gap in r²SCAN is usually too narrow, so it needn't be nearer the real one than the gap without.", "r²SCAN can choose the wrong magnetic order, or give one to a crystal that really has none."], "structure": {"cell": {"a": 6.992, "b": 10.733, "c": 6.991}, "sites": [["Sr", "8b", 0.25, 0.25, 0], ["Ca", "4a", 0, 0, 0.2497], ["Np", "4a", 0, 0, 0.747], ["N", "8c", 0, 0.1826, 0.7502], ["N", "8d", 0.2447, 0, 0.5048]], "relaxed_in": "r²SCAN", "starting_structure": "a calculated one, made by putting other elements into a structure from the Materials Project or the Crystallography Open Database and relaxing it with the learned potential PET-OMat"}, "values": {"sites": {"Sr": {"Vzz_1e21_V_per_m2": -4.99, "asymmetry": 0.0, "isotope": "87Sr", "quadrupole_coupling_size_MHz": 36.8, "highest_NQR_line_MHz": 6.13}, "Ca": {"Vzz_1e21_V_per_m2": 10.5, "asymmetry": 0.01, "isotope": "43Ca", "quadrupole_coupling_size_MHz": 10.4, "highest_NQR_line_MHz": 2.22}, "Np": {"Vzz_1e21_V_per_m2": null}, "N1": {"Vzz_1e21_V_per_m2": 1.1, "asymmetry": 0.01, "Vzz_axis": "towards a neighbouring Np", "isotope": "14N", "quadrupole_coupling_size_MHz": 0.542, "highest_NQR_line_MHz": 0.407}, "N2": {"Vzz_1e21_V_per_m2": -1.48, "asymmetry": 0.02, "Vzz_axis": "along b (towards a neighbouring Sr)", "isotope": "14N", "quadrupole_coupling_size_MHz": 0.734, "highest_NQR_line_MHz": 0.555}}}, "ground_state": {"method": "r²SCAN", "program": "dft", "energy_above_hull_meV_per_atom": 36, "magnetic_order": "antiferromagnetic"}, "notes_on_the_results": {"notes": ["In 10²¹ V/m², Vzz comes out as +17.5 (asymmetry 0.05) at Np. That isn't given as a value, since the f shell may be partly filled, and this calculation can't be relied on for which of its orbitals are filled.", "By Löwdin's projections, N1's p orbital along the axis of Vzz holds 1.26 electrons, and the two across it 1.36 each on average; N2's p orbital along the axis of Vzz holds 1.43 electrons, and the two across it 1.34 each on average. These counts move charge from anions to cations, so they compare only between sites with like neighbours, and to about 0.03 electron. In our tests an imbalance of under 0.2 electron followed the gradient poorly."]}, "run_times": {"this_property": ["r²SCAN single point with electric field gradients (16 atoms, 144 k-points, spin-polarised): 62 s on 16 vCPUs (Intel Xeon).", "r²SCAN single point (16 atoms, 144 k-points, spin-polarised): 39 s on 16 vCPUs (Intel Xeon).", "Together these used 27 vCPU-minutes."]}}